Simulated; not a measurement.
{"formula": "ZnS", "space_group": "P3m1", "property": "Seebeck coefficient against doping and temperature", "of": {"carriers": "holes"}, "method": {"name": "Boltzmann equation at a constant relaxation time, on r²SCAN's bands with spin–orbit coupling", "program": "The DFT code and BoltzTraP2 26.3.1", "known_error": "In our only tests with gaps over 1 eV in r²SCAN, on three oxides and TiCoSb, whose gaps reach 2.2 eV, it fell short of all 14 measured coefficients, typically by a third. Our checks add no k-points between the lines that a note describes, so a value can occasionally be off by several times what they show, above all where many bands cross near an edge, as in a supercell."}, "notes": ["Each mass is that of one parabolic band with as many holes and the same conductivity or Seebeck coefficient.", "The values without an axis are for grains of all orientations side by side.", "While one sign of carrier conducts, the coefficient depends on how the relaxation time changes with energy, and not on its length. The second set of values has scattering in proportion to the density of states, which in doped crystals missed measurements by more, nearly always falling short, and sometimes had the wrong sign.", "Doping only moves the Fermi level in the static crystal's bands, which is crude at 10²¹ per cm³. Phonon drag and polarons are left out, and whether the crystal can be so doped or so heated isn't calculated.", "The remaining notes are on the crystal's structure and ground state.", "The gap in r²SCAN is typically 20 to 30% too narrow, by our tests."], "caution": "Some of these results are doubtful; see the notes after them.", "structure": {"cell": {"a": 3.809, "c": 24.933}, "sites": [["Zn", "1a", 0, 0, 0], ["Zn", "1a", 0, 0, 0.2502], ["Zn", "1a", 0, 0, 0.5004], ["Zn", "1b", "1/3", "2/3", 0.125], ["Zn", "1b", "1/3", "2/3", 0.3754], ["Zn", "1b", "1/3", "2/3", 0.7502], ["Zn", "1c", "2/3", "1/3", 0.6252], ["Zn", "1c", "2/3", "1/3", 0.8752], ["S", "1a", 0, 0, 0.0936], ["S", "1a", 0, 0, 0.3439], ["S", "1a", 0, 0, 0.594], ["S", "1b", "1/3", "2/3", 0.2187], ["S", "1b", "1/3", "2/3", 0.4691], ["S", "1b", "1/3", "2/3", 0.8439], ["S", "1c", "2/3", "1/3", 0.7188], ["S", "1c", "2/3", "1/3", 0.9688]], "relaxed_in": "r²SCAN", "starting_structure": "a calculated one from the Materials Project"}, "values": {"net_doping_per_cm3": [1e+18, 1e+19, 1e+20, 1e+21], "seebeck_coefficient_microvolt_per_K": {"300 K": [554, 359, 182, 64], "600 K": [666, 469, 277, 114], "900 K": [726, 528, 332, 153]}, "seebeck_coefficient_with_scattering_by_density_of_states_microvolt_per_K": {"300 K": [470, 277, 117, 42], "600 K": [591, 394, 209, 77], "900 K": [658, 461, 269, 107]}, "seebeck_coefficient_by_axis_microvolt_per_K": {"a": {"300 K": [556, 360, 182, 63], "600 K": [667, 469, 277, 116], "900 K": [728, 530, 334, 156]}, "c": {"300 K": [550, null, null, null], "600 K": [null, null, null, null], "900 K": [null, null, null, null]}}, "conductivity_over_relaxation_time_1e18_per_ohm_m_s": {"300 K": [0.022, 0.22, 2.1, 20], "600 K": [0.02, 0.2, 2.0, 19], "900 K": [0.02, 0.2, 2.0, 19]}, "conductivity_over_relaxation_time_by_axis_1e18_per_ohm_m_s": {"a": {"300 K": [0.026, 0.26, 2.5, 23], "600 K": [0.024, 0.24, 2.4, 23], "900 K": [0.023, 0.23, 2.3, 22]}, "c": {"300 K": [0.015, null, null, null], "600 K": [null, null, null, null], "900 K": [null, null, null, null]}}, "fermi_level_below_the_valence_band_top_eV": {"300 K": [-0.09, -0.03, 0.04, 0.19], "600 K": [-0.26, -0.14, -0.01, 0.18], "900 K": [-0.44, -0.26, -0.08, 0.16]}, "conductivity_mass_in_electron_masses": {"300 K": [1.3, 1.3, 1.3, 1.4], "600 K": [1.4, 1.4, 1.4, 1.5], "900 K": [1.4, 1.4, 1.4, 1.5]}, "seebeck_mass_in_electron_masses": {"300 K": [1.6, 1.6, 1.8, 2.2], "600 K": [1.9, 1.9, 2.0, 2.1], "900 K": [2.0, 2.0, 2.0, 2.1]}, "highest_power_factor_over_relaxation_time_1e10_W_per_m_K2_s": {"300 K": null, "600 K": 25, "900 K": 44}, "doping_at_that_power_factor_per_cm3": {"300 K": null, "600 K": 8e+20, "900 K": 1e+21}, "seebeck_coefficient_at_that_power_factor_microvolt_per_K": {"300 K": null, "600 K": 126, "900 K": 153}, "with_a_coefficient_of_at_least_100_microvolt_per_K": {"highest_power_factor_over_relaxation_time_1e10_W_per_m_K2_s": {"300 K": 8.4}, "doping_at_that_power_factor_per_cm3": {"300 K": 4e+20}, "seebeck_coefficient_at_that_power_factor_microvolt_per_K": {"300 K": 101}}, "gap_of_these_bands_eV": 2.72}, "ground_state": {"method": "r²SCAN", "program": "dft", "energy_above_hull_meV_per_atom": 0, "magnetic_order": "none"}, "notes_on_the_results": {"notes": ["The bands have a gap of 2.72 eV, against a gap of 2.74 eV without spin–orbit coupling.", "The sums count the calculated bands' states within 1.2 eV of the band edges, with BoltzTraP2's limit on the Fermi function's argument (fd._FD_XMAX) set to 60. For the second set, our script finds the mean squared velocity at each energy in bins of 0.005 meV, on up to eight randomly shifted k-meshes.", "BoltzTraP2 interpolated the bands from 247 k-points that symmetry leaves distinct, and misses further points near the edges by about 2 meV. The crystal's lattice planes lie up to 24.9 Å apart, so each k-point near a band edge was put on a line of 16 across the zone, at right angles to those planes. As a check, the sums were repeated with lines of half as many, and with a Fourier series that is smoother from one line to the next, each time with other random shifts. That changes the given tables of Seebeck coefficients and conductivities by 5% or less, with a coefficient's size taken as at least 86 μV/K and at most 500. Any that it changes by over 5%, or doesn't give, is null, as is an axis's coefficient wherever its conductivity is. So is any mass or power factor that rests on one, or itself changes by over 10%, or whose best doping isn't settled.", "The highest power factor is sought among the dopings of 10¹⁷ to 10²¹ per cm³ that give the coefficient the carriers' own sign, and leave the Fermi level within 0.5 eV of the gap. At 900 K it is still rising at one of those limits."]}, "run_times": {"this_property": ["r²SCAN+SOC single point with band energies, 4 runs (16 atoms, 36 k-points): from 17 s (bands at 13 k-points) to 6.5 min (bands at 211 k-points) on 16 vCPUs, summing to 7.8 min.", "BoltzTraP2, band interpolation and Boltzmann transport, 3 runs (16 atoms, 50 bands): from 49 s (131 irreducible k-points) to 2.5 min (247 irreducible k-points) on 4 vCPUs, summing to 5.2 min.", "Together these used 2.4 vCPU-hours."]}}